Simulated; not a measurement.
{"formula": "Sr3AlAs3", "space_group": "Cmce", "property": "point defect", "of": {"defect": "As on Al's site"}, "method": {"name": "DD-RSH-CAM supercell at one k-point, with the atoms held where r²SCAN+rVV10 left them after a search in PBEsol, and corrected for its size", "program": "VASP 6.6.1, with our DFT code for the band gap and the permittivities, and pydefect 0.10.1 for the correction"}, "notes": ["Charges from +2 to −2 were calculated, in a supercell of 56 atoms whose images lie 10.1 Å apart. There, at one mean-value k-point, away from Γ, VASP relaxed 19 defect structures with PBEsol, and then, with r²SCAN+rVV10, the best at each charge that the defect held. A relaxation stops, often at its first step in the second functional, once it is predicted to gain under 4 meV more in the first or 8 meV in the second, and that gain is counted. One that runs out of steps may have up to 50 meV left. The size correction (after Kumagai and Oba) uses a static permittivity of 14.7 to 16.5 by axis.", "Only the nearest neighbours are listed, so longer bonds may be left out.", "The remaining notes are on the crystal's structure and ground state.", "The gap in r²SCAN+rVV10 is typically 20 to 30% too narrow, by our tests."], "caution": "Some of these results are doubtful; see the notes after them.", "structure": {"cell": {"a": 19.129, "b": 6.564, "c": 12.688}, "sites": [["Sr", "8f", 0, 0.174, 0.1512], ["Sr", "16g", 0.1769, 0.1877, 0.8687], ["Al", "8d", 0.4153, 0, 0], ["As", "8f", 0, 0.2096, 0.3976], ["As", "16g", 0.1586, 0.2042, 0.6201]], "relaxed_in": "r²SCAN+rVV10", "starting_structure": "a measured one from the Crystallography Open Database"}, "values": {"host_band_gap_eV": 1.74, "stable_charges": [2, 1, 0, -1, -2], "transition_levels": [{"charges": "+2/+1", "above_valence_band_eV": 0.59, "below_conduction_band_eV": 1.15}, {"charges": "+1/0", "above_valence_band_eV": 0.83, "below_conduction_band_eV": 0.91}, {"charges": "0/-1", "above_valence_band_eV": 1.37, "below_conduction_band_eV": 0.37}, {"charges": "-1/-2", "above_valence_band_eV": 1.46, "below_conduction_band_eV": 0.28}]}, "ground_state": {"method": "r²SCAN+rVV10", "program": "our DFT code", "energy_above_hull_meV_per_atom": 0, "magnetic_order": "none"}, "notes_on_the_results": {"notes": ["VASP then ran DD-RSH-CAM on five of the defect's structures and on the perfect cell, with the atoms held. Those are the states that were stable in r²SCAN or might become so, and the hybrid hasn't tested any other charge. The valence-band top is the perfect cell's highest level, moved by r²SCAN's step from its k-point to the true top, and the gap of 1.7 eV is DD-RSH-CAM's by our DFT code. DD-RSH-CAM's share of exact exchange falls from 100% at short range to 13% at long range, which is the inverse of the crystal's electronic permittivity, and is half way between at 0.4 Å.", "As the Fermi level rises through the gap, the defect's charge goes from +2 to +1, then 0, then −1, then −2. (+2/+1) lies 0.59 eV above the valence-band top and 1.15 eV below the conduction-band bottom. (+1/0) lies 0.83 eV above the valence-band top and 0.91 eV below the conduction-band bottom. (0/−1) lies 1.37 eV above the valence-band top and 0.37 eV below the conduction-band bottom. (−1/−2) lies 1.46 eV above the valence-band top and 0.28 eV below the conduction-band bottom.", "Counting from the valence-band top, the study from r²SCAN+rVV10's energies, in HSE06's gap of 1.6 eV, has (+2/+1) at 0.33 eV; (+1/0) at 0.61 eV; (0/−1) at 1.22 eV; (−1/−2) at 1.35 eV. That puts (+2/+1) 1.25 eV, (+1/0) 0.97 eV, (0/−1) 0.37 eV and (−1/−2) 0.23 eV below HSE06's conduction-band bottom.", "At a charge of +2, it has 4 As at 2.43 to 2.47 Å, where Al had 4 As at 2.48 Å. At a charge of +1, with one unpaired electron and 78% of the atoms' spin on five As, it has 4 As at 2.49 to 2.56 Å, where Al had 4 As at 2.48 Å. At a charge of 0, it has 4 As at 2.54 to 2.65 Å, where Al had 4 As at 2.48 Å. At a charge of −1, with one unpaired electron and 41% of the atoms' spin on one As, it has 3 As at 2.52 to 2.69 Å and 2 Sr at 2.92 to 3.05 Å, where Al had 4 As at 2.48 Å and 1 Sr at 3.18 Å (of which 1 As is now 3.18 Å away), and lies 0.4 Å off the site. At a charge of −2, it has 3 As at 2.57 to 2.69 Å and 2 Sr at 2.80 to 3.10 Å, where Al had 4 As at 2.48 Å and 1 Sr at 3.18 Å (of which 1 As is now 3.57 Å away), and lies 0.8 Å off the site.", "That near the conduction-band bottom, and at so high a charge, (−1/−2) may not lie in the gap at all, given the error of the correction for the cell's size.", "The charge −1 is stable by only 0.04 eV, which is within this method's error, so it may not be stable at all.", "The remaining notes are on the crystal's structure and ground state.", "Learned potentials relaxed some other structures of this formula and put them higher, and DFT didn't calculate them, so one may still be lower."], "on_the_method": {"known_error": "This sort of defect wasn't checked systematically, but donors' levels deeper than 0.1 eV were 0.4 eV from measured ones on average, and anion vacancies' 0.2 eV."}}, "run_times": {"this_property": ["Our DFT code, r²SCAN DFPT permittivity and Born charges with their ground state (28 atoms, 45 k-points, further k-points of its own for the field's response): 3.3 min on 16 vCPUs (AMD EPYC).", "Our DFT code, RPA@r²SCAN dielectric matrix at one q-point with its ground state (28 atoms, 3 k-points, 3,323 empty bands, 100 eV screening cutoff): 9.1 min on 16 vCPUs (Intel Xeon).", "Our DFT code, DD-RSH-CAM single point (28 atoms, 12 k-points): 3.2 min on 32 vCPUs (AMD EPYC).", "Our DFT code, r²SCAN single point (28 atoms, 12 k-points): 18 s on 4 vCPUs (AMD EPYC).", "Our DFT code, r²SCAN single point (28 atoms, 48 k-points): 16 s on 16 vCPUs (AMD EPYC).", "Our DFT code, r²SCAN single point with band energies (28 atoms, 12 k-points, bands at 31 k-points): 17 s on 16 vCPUs (AMD EPYC).", "Our DFT code, r²SCAN single point with band energies (28 atoms, 12 k-points, bands at 4 k-points): 22 s on 4 vCPUs (AMD EPYC).", "Our DFT code, HSE06 single point (28 atoms, 12 k-points): 2.5 min on 32 vCPUs (AMD EPYC).", "Our DFT code, r²SCAN single point with band energies (28 atoms, 45 k-points, bands at 4 k-points): 46 s on 4 vCPUs (Intel Xeon 6975P-C).", "Our DFT code, r²SCAN DFPT Γ-point phonons, permittivity and Born charges with their ground state (28 atoms, 45 k-points, further k-points of its own for the field's response): 18 min on 16 vCPUs (AMD EPYC).", "pydefect, finite-size charge corrections, 22 runs: 2 to 3 s each on 4 vCPUs, summing to 54 s.", "Its runs, timed or not, include those on the perfect crystal, and the semilocal search for the defect's structures."]}}